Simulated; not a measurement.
{"formula": "SnSbAsSe", "space_group": "R3m", "property": "Mössbauer parameters", "of": {"nucleus": "119Sn"}, "method": {"name": "r²SCAN+rVV10", "program": "dft", "known_error": "In our tests its isomer shifts missed 27 measured ones by 0.12 mm/s on average, and its splittings were typically a quarter off, and too large for tin(II)."}, "notes": ["The parameters are for atoms at rest. Velocities are for the γ ray of 23.87 keV. The splitting has the sign of eQVzz, for the excited level's tabulated quadrupole moment Q of −132 mb (Stone, IAEA, INDC(NDS)-0833, 2021).", "The isomer shift is against CaSnO₃ or SnO₂, from the density at the nucleus by a straight line that is fitted to the measured shifts of 27 sites. How well it ranks similar crystals hasn't been tested.", "Spin–orbit coupling is left out, which can move the gradients at and beside Sn and Sb. In our tests it moved some heavy elements' by next to nothing, and Bi's in Bi₂Se₃ by over half.", "The remaining notes are on the crystal's structure and ground state.", "Without spin–orbit coupling, a narrow gap in r²SCAN+rVV10 of a compound of Sb, Te, Hg or Tl can be too wide as well as too narrow."], "values": {"sites": {"Sn": {"isomer_shift_mm_per_s": 3.03, "quadrupole_splitting_mm_per_s": 1.29, "Vzz_1e21_V_per_m2": -15.5, "asymmetry": 0, "Vzz_axis": "along c"}}}, "structure": {"cell": {"a": 3.832, "c": 33.414}, "sites": [["Sn", "3a", 0, 0, 0], ["Sb", "3a", 0, 0, 0.4992], ["As", "3a", 0, 0, 0.1212], ["Se", "3a", 0, 0, 0.6198]], "relaxed_in": "r²SCAN+rVV10", "starting_structure": "a calculated one from the Alexandria database"}, "ground_state": {"method": "r²SCAN+rVV10", "program": "dft", "energy_above_hull_meV_per_atom": 124, "magnetic_order": "none"}, "notes_on_the_results": {"notes": ["By Löwdin's projections, Sn's valence shell holds 1.78 s and 1.94 p electrons, of which the p orbital along the axis of Vzz holds 0.81 electrons, and the two across it 0.56 each on average. These counts move charge from anions to cations, so they compare only between sites with like neighbours, and to about 0.03 electron. In our tests such counts followed large changes of a gradient, but not always those of about 10%. In a few test crystals an s electron was worth about +3.6 mm/s of shift, and a p electron −0.4."]}, "run_times": {"this_property": ["r²SCAN+rVV10 single point with electric field gradients (4 atoms, 338 k-points): 10 s on 4 vCPUs (AMD EPYC).", "r²SCAN+rVV10 single point (4 atoms, 338 k-points): 14 s on 4 vCPUs (AMD EPYC).", "Together these used 96 vCPU-seconds."]}}